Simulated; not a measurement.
{"formula": "HoCrTeO6", "space_group": "P-31c", "property": "refractive index and optical absorption", "method": {"name": "r²SCAN+U by independent particles, moved to HSE06's gap, without excitons, local fields, phonons or spin–orbit coupling", "program": "our DFT code", "known_error": "We have no test on magnets or with 4f electrons held in the core, and in our tests on 54 other crystals with direct gaps over 1.2 eV, it missed the refractive index measured below the gap by 3% on average."}, "notes": ["In a magnet one shift for all transitions is crude, and those within an ion's own shell, which colour many such crystals, are missing. If p, d or f levels of Te form a band edge, spin–orbit coupling mixes them, which can brighten a weak or forbidden transition, though not one that parity forbids, and can shrink the spread between polarisations. The 4f electrons of Ho are held in the core, so every transition from or to them is missing, and the real crystal can absorb light below these onsets.", "The onsets share the error of HSE06's gap. In our tests on 44 magnetic insulators of 3d metals, HSE06 missed the measured gap, mostly an edge of absorption, by 0.7 eV on average, and was usually too wide.", "The remaining notes are on the crystal's structure and ground state.", "Ho is calculated as trivalent, with its 4f electrons held in the core, so their moment and levels are left out. Its PAW file is pslibrary's, regenerated with an added f projector that was set by agreement with VASP.", "In our tests on oxides, the gap in r²SCAN with a U missed measured ones by 0.5 eV on average, and was about as often too wide as too narrow.", "The ground state's values with spin–orbit coupling are our DFT code's without it, plus the changes that VASP finds in r²SCAN+U, since our DFT code can't add it with our PAW files that hold 4f electrons in the core.", "r²SCAN+U can choose the wrong magnetic order, or give one to a crystal that really has none."], "caution": "Some of these results are doubtful; see the notes after them.", "structure": {"cell": {"a": 5.113, "c": 9.656}, "sites": [["Ho", "2b", 0, 0, 0], ["Cr", "2c", "1/3", "2/3", 0.25], ["Te", "2d", "2/3", "1/3", 0.25], ["O", "12i", 0.009, 0.3642, 0.6395]], "relaxed_in": "r²SCAN+U (U = 1 eV on Cr)", "starting_structure": "a calculated one from the Materials Project"}, "values": {"refractive_index_at_long_wavelengths": 1.94, "electronic_permittivity": 3.76, "refractive_index_at_589_nm": 1.97, "refractive_index_at_589_nm_by_polarisation": {"across c": 2.0, "along c": 1.91}, "birefringence_at_long_wavelengths": 0.086, "birefringence_at_589_nm": 0.094, "abbe_number": 40, "onset_of_direct_absorption_at_1_per_μm_eV": 4.8, "onset_above_band_gap_eV": 0.32, "onset_of_direct_absorption_at_10_per_μm_eV": 4.98, "direct_absorption_at_589_nm_per_μm": 0, "efficiency_of_an_ideal_solar_cell_0.5_μm_thick_by_direct_absorption_percent": 0.0}, "ground_state": {"method": "r²SCAN+U", "program": "our DFT code", "energy_above_hull_meV_per_atom": 0, "magnetic_order_without_4f_moments": "antiferromagnetic"}, "notes_on_the_results": {"notes": ["Every transition is moved up by 1.31 eV, which makes the least direct gap 4.67 eV, as in HSE06. The band gap in HSE06 is 4.48 eV, and without phonons nothing is absorbed between the two.", "The transition across r²SCAN+U's least direct gap is forbidden or nearly so: its Kane energy 2|p|²/m is under 0.01 eV. The first transition at that point whose mean Kane energy is 1 eV or more lies 1.26 eV higher.", "Some polarisation reaches 1 per μm at 4.73 eV, and at 4.97 eV all of them do, a spread of 0.24 eV. By axis, it is first reached at 4.77 eV across c and 4.97 eV along c.", "Up to 12 eV, the mean ε₂, smoothed, has peaks of 0.81 at 5.1 eV, 4.3 at 8.3 eV, 3.9 at 9.4 eV and 5.4 at 11.3 eV.", "The order of its spins splits polarisations that the given structure makes alike, so the spread of the onsets is unsure, and the birefringence may owe something to that order.", "The remaining notes are on the crystal's structure and ground state.", "Learned potentials relaxed some other structures of this formula and put them higher, and DFT didn't calculate them, so one may still be lower."]}, "run_times": {"this_property": ["Our DFT code, HSE06 single point with band energies (36 atoms, 18 k-points, bands at 6 k-points, spin-polarised): 15 min on 16 vCPUs (AMD EPYC).", "Our DFT code, r²SCAN+U single point with independent-particle optics, 2 runs (36 atoms, 128 k-points, spin-polarised): 1.7 min (1 k-point for the optics, 94 empty bands) and 99 min (139 empty bands) on 16 vCPUs (AMD EPYC).", "Together these used 31 vCPU-hours."]}}